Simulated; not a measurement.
{"formula": "MgPdCuIn", "space_group": "F-43m", "property": "Bader charges", "method": {"name": "r²SCAN, with Bader's analysis of the density", "program": "our DFT code", "known_error": "In our tests on over 100 crystals, our DFT code's and VASP's mean charges of an element differed by 0.01 e in the median, and by about 0.3 e at most, in perchlorates, where our DFT code's match a calculation with all the electrons."}, "notes": ["A Bader charge is not an oxidation state: in a salt it's usually smaller, and in an alloy it also counts how the atoms share the space.", "Our own script averages the atoms' charges, and gives any maximum of the density on a bond between two like atoms of a non-metal or metalloid to those atoms.", "Electrons between the atoms, as in an electride, count as an atom's unless the density has a maximum there."], "structure": {"cell": {"a": 6.373}, "sites": [["Mg", "4a", 0, 0, 0], ["Pd", "4c", 0.25, 0.25, 0.25], ["Cu", "4d", 0.75, 0.75, 0.75], ["In", "4b", 0.5, 0.5, 0.5]], "relaxed_in": "r²SCAN", "starting_structure": "a calculated one from the Open Quantum Materials Database"}, "values": {"mean_charges_e": {"Mg": 1.6, "Pd": -1.24, "Cu": -0.52, "In": 0.16}, "mean_basin_volumes_Å3": {"Mg": 5.7, "Pd": 22.9, "Cu": 17.2, "In": 18.9}}, "ground_state": {"method": "r²SCAN", "program": "our DFT code", "energy_above_hull_meV_per_atom": 32, "magnetic_order": "none"}, "run_times": {"this_property": ["Our DFT code, r²SCAN single point with Bader charges (4 atoms, 15×15×15 k-mesh): 20 s on 4 vCPUs (AMD EPYC)."]}}